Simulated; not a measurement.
{"formula": "TbIrSi3", "space_group": "I4mm", "property": "Seebeck coefficient against doping and temperature", "of": {"carriers": "electrons"}, "method": {"name": "Boltzmann equation at a constant relaxation time, on r²SCAN's bands with spin–orbit coupling", "program": "VASP 6.6.1 and BoltzTraP2 26.3.1", "known_error": "In our tests on six undoped semimetals at 300 K, it had the wrong sign in four, and missed the measured coefficients by 9 to 177 μV/K. In later tests with our DFT code on ScAs and WSi₂, whose bands overlap by over 1 eV, it had the right signs, and missed their small coefficients by up to 7 μV/K. Our only test on a doped crystal whose bands overlap by over 0.1 eV in r²SCAN was Cu₃SbSe₄, which is really a semiconductor, and there it missed measured coefficients by up to 340 μV/K."}, "notes": ["The bands are VASP's, with its own PAW files, since our DFT code can't give spin–orbit coupling with the PAW files that we made to hold 4f in the core. So their gap without the coupling can differ from the ground state's.", "Each mass is that of one parabolic band with as many electrons and the same conductivity or Seebeck coefficient. Those are of the electrons alone, and count the undoped crystal's own among them.", "The values without an axis are for grains of all orientations side by side.", "While one sign of carrier conducts, the coefficient depends on how the relaxation time changes with energy, and not on its length. The second set of values has scattering in proportion to the density of states, which in doped crystals missed measurements by more, nearly always falling short, and sometimes had the wrong sign. Among undoped semimetals it had the measured sign in CoSi, NbP, NbAs, TaAs and ScAs, but on r²SCAN's bands not in Fe₂VAl.", "Doping only moves the Fermi level in the static crystal's bands, which is crude at 10²¹ per cm³. Phonon drag and polarons are left out, and whether the crystal can be so doped or so heated isn't calculated.", "The remaining notes are on the crystal's structure and ground state.", "Tb is calculated as trivalent, with its 4f electrons held in the core, so their moment and levels are left out. Its PAW file is pslibrary's, regenerated with an added f projector that was set by agreement with VASP.", "The ground state's values with spin–orbit coupling are our DFT code's without it, plus the changes that VASP finds in r²SCAN, since our DFT code can't add it with our PAW files that hold 4f electrons in the core."], "caution": "Some of these results are doubtful; see the notes after them.", "values": {"net_doping_per_cm3": [1e+18, 1e+19, 1e+20, 1e+21], "seebeck_coefficient_microvolt_per_K": {"300 K": [2, 2, 2, 0], "600 K": [4, 4, 3, 2], "900 K": [5, 5, 5, 3]}, "seebeck_coefficient_with_scattering_by_density_of_states_microvolt_per_K": {"300 K": [6, 6, 6, 4], "600 K": [11, 11, 11, 12], "900 K": [15, 15, 15, 16]}, "seebeck_coefficient_by_axis_microvolt_per_K": {"a": {"300 K": [2, 2, 1, -1], "600 K": [2, 2, 2, -1], "900 K": [1, 1, 1, -1]}, "c": {"300 K": [4, 4, 4, 4], "600 K": [7, 7, 7, 8], "900 K": [12, 12, 12, 13]}}, "conductivity_over_relaxation_time_1e18_per_ohm_m_s": {"300 K": [340, 340, 340, 330], "600 K": [340, 340, 340, 330], "900 K": [340, 340, 340, 340]}, "conductivity_over_relaxation_time_by_axis_1e18_per_ohm_m_s": {"a": {"300 K": [340, 340, 340, 340], "600 K": [340, 340, 340, 340], "900 K": [350, 350, 350, 350]}, "c": {"300 K": [330, 330, 330, 320], "600 K": [330, 330, 330, 320], "900 K": [330, 330, 330, 320]}}, "undoped_seebeck_coefficient_microvolt_per_K": {"300 K": 2, "600 K": 4, "900 K": 5}, "undoped_seebeck_coefficient_with_scattering_by_density_of_states_microvolt_per_K": {"300 K": 6, "600 K": 11, "900 K": 15}, "undoped_seebeck_coefficient_by_axis_microvolt_per_K": {"a": {"300 K": 2, "600 K": 2, "900 K": 1}, "c": {"300 K": 4, "600 K": 7, "900 K": 12}}, "undoped_conductivity_over_relaxation_time_1e18_per_ohm_m_s": {"300 K": 340, "600 K": 340, "900 K": 340}, "undoped_conductivity_over_relaxation_time_by_axis_1e18_per_ohm_m_s": {"a": {"300 K": 340, "600 K": 340, "900 K": 350}, "c": {"300 K": 330, "600 K": 330, "900 K": 330}}, "undoped_carriers_of_each_sign_per_cm3": {"300 K": 3.4e+21, "600 K": 3.4e+21, "900 K": 3.5e+21}, "fermi_level_above_the_conduction_band_bottom_eV": {"300 K": [1.28, 1.29, 1.29, 1.35], "600 K": [1.28, 1.28, 1.29, 1.35], "900 K": [1.28, 1.28, 1.29, 1.35]}, "conductivity_mass_in_electron_masses": {"300 K": [0.49, 0.49, 0.49, 0.53], "600 K": [0.49, 0.49, 0.5, 0.53], "900 K": [0.5, 0.5, 0.5, 0.54]}, "seebeck_mass_in_electron_masses": {"300 K": [0.66, 0.66, 0.66, 0.71], "600 K": [0.66, 0.66, 0.67, 0.69], "900 K": [0.67, 0.67, 0.67, 0.69]}, "overlap_of_these_bands_eV": 1.94}, "structure": {"cell": {"a": 4.176, "c": 9.78}, "sites": [["Tb", "2a", 0, 0, 0], ["Ir", "2a", 0, 0, 0.3447], ["Si", "2a", 0, 0, 0.5824], ["Si", "4b", 0, 0.5, 0.2327]], "relaxed_in": "r²SCAN", "starting_structure": "a calculated one from the Materials Project"}, "ground_state": {"method": "r²SCAN", "program": "our DFT code", "energy_above_hull_meV_per_atom": 0, "magnetic_order_without_4f_moments": "none"}, "notes_on_the_results": {"notes": ["The undoped crystal's own electrons and holes change the coefficient by 10 μV/K or more up to 10²¹ per cm³ at 300 K, up to 10²¹ at 600 K and up to 10²¹ at 900 K, and the second set's often at heavier doping and lower temperature too. Those values, of which some even have their sign reversed, hang on the overlap, and on giving electrons and holes the same relaxation time. In our DFT code and without spin–orbit coupling, HSE06 gives these bands no gap.", "The bands have an overlap of 1.94 eV, against an overlap of 1.88 eV without spin–orbit coupling. A narrow gap or an overlap can change much with the method, and these results with it. The 4f electrons of Tb are held in the core. That leaves out their moments, which would scatter the carriers, and their levels, which may lie in the gap and trap them.", "Within 0.3 eV of their bottom, the conduction bands have minima at a point near k = (0.27, 0, 0) (4 valleys, in one spin–orbit branch). Here k is in the reciprocal axes of the conventional cell. Valleys with a barrier of under 15 meV between them count as one. Where the coupling parts the spins, a valley that is named for a point may lie beside it.", "BoltzTraP2 interpolated the bands from 816 k-points that symmetry leaves distinct, and misses further points in and around the overlap by about 5 meV.", "If the real crystal has a gap, even HSE06 may leave it too narrow or closed, since the structure was relaxed without one, which can move the bonds that set it.", "The undoped values hang on the overlap, and the coefficient above all on the assumption that electrons and holes have the same relaxation time.", "No doping that was calculated gives the coefficient the carriers' own sign, so they have no power factor."]}, "run_times": {"this_property": ["VASP, r²SCAN single point, 2 runs (5 atoms): 30 s (75 k-points, light settings) and 2.0 min (512 k-points) on 4 vCPUs (AMD EPYC).", "VASP, r²SCAN single point with band energies (5 atoms, 512 k-points, bands at 153 k-points): 2.1 min on 4 vCPUs (AMD EPYC).", "VASP, r²SCAN+SOC single point with band energies, 4 runs (5 atoms, 600 k-points): from 9.8 min (bands at 60 k-points) to 15 min (bands at 277 k-points) on 16 vCPUs (AMD EPYC), summing to 55 min.", "BoltzTraP2, band interpolation and Boltzmann transport (5 atoms, 12 bands, 816 irreducible k-points): 48 s on 4 vCPUs (AMD EPYC).", "BoltzTraP2, band interpolation and search for valleys (5 atoms, 12 bands, 816 irreducible k-points): 39 s on 4 vCPUs (AMD EPYC).", "Together these used 15 vCPU-hours."]}}